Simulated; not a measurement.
{"formula": "Y3Co3Ni", "space_group": "Cmcm", "property": "magnetic ground state among collinear orders", "method": {"name": "r²SCAN", "program": "dft", "known_error": "On metals of V to Ni other than oxides and halides in our tests, it told rightly whether a magnet has a net moment or is an antiferromagnet in 82 of 96, made strong magnets' net moments 14% too large on average, and gave moments to 13 of 22 that have no magnetic order. Its competing phases and elements may have used any of our builds. Put on one zero, their energies agreed within 0.13 meV per atom in nine of ten, but about one magnetic run in fifty ended in another state."}, "notes": ["The moments are spins alone, and a site's is that within a sphere whose radius is about 0.4 of its atom's shortest bond.", "A label such as Y1 counts that element's sites, in the structure's order.", "r²SCAN puts the magnetic metals Cr, Fe and Co too low in energy beside many of their compounds, so one that has been made can seem unstable, most of all where that element is among its competing phases.", "Plain r²SCAN's moments in the antiferromagnetic metals that we tested were about right where the measured ones are large, but 1 to 2 μB too high where those are about 2 μB or less. Plain r²SCAN also gives moments, small or large, to many metals that have no magnetic order."], "caution": "Some of these results are doubtful; see the notes after them.", "values": {"magnetic_order": "antiferromagnetic", "kind_of_order_is_decided_in_this_method": true, "net_moment_μB_per_formula_unit": 0.0, "site_moments_μB": {"Y1": [0.11, -0.11], "Y2": [0.07, -0.07], "Co1": [1.38, -1.38], "Co2": [1.57, -1.57], "Ni": [0.67, -0.67]}, "list_of_orders": [{"order": "the ground state's order (spins opposed in none of the Co1–Co2 pairs at 2.28 Å, none of the Co2–Co2 pairs at 2.43 Å, none of the Co1–Co1 pairs at 4.24 Å and all of the Co2–Ni pairs at 4.49 Å)", "energy_meV_per_magnetic_atom": -14.4}, {"order": "parallel spins", "energy_meV_per_magnetic_atom": 0}, {"order": "spins opposed in none of the Co1–Co2 pairs at 2.28 Å, all of the Co2–Co2 pairs at 2.43 Å and none of the Co1–Co1 pairs at 4.24 Å (no moment on Ni)", "energy_meV_per_magnetic_atom": 37}]}, "structure": {"cell": {"a": 4.267, "b": 9.96, "c": 12.185}, "sites": [["Y", "4c", 0, 0.02, 0.25], ["Y", "8f", 0, 0.2698, 0.604], ["Co", "4c", 0, 0.3265, 0.25], ["Co", "8f", 0, 0.4379, 0.0849], ["Ni", "4a", 0, 0, 0]], "relaxed_in": "r²SCAN", "starting_structure": "a calculated one from the Alexandria database"}, "ground_state": {"method": "r²SCAN", "program": "dft", "energy_above_hull_meV_per_atom": 66}, "notes_on_the_results": {"notes": ["By their coarse meshes of k-points, the list's energies can be several meV off.", "Spins are parallel out to 4.27 Å, and opposed in all of the Co1–Ni pairs at 4.46 Å and in all of the Co2–Ni pairs at 4.48 Å.", "This is the lowest state found from 52 collinear starts. The list's distances and energies, per Co or Ni atom, are from rougher runs with fewer k-points, on the structure relaxed from parallel spins. With the two compared states relaxed and with the full k-points, this state lies 16.5 meV per Co or Ni atom below parallel spins. The list leaves out further states, from +41 up."]}}